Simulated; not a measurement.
{"formula": "KCeRhS3", "space_group": "P2_1/m", "property": "band gap", "method": {"name": "HSE06, without phonons or spin–orbit coupling", "program": "dft", "known_error": "In our tests HSE06 left no gap in two magnets that are measured to have one of about 1 eV or more."}, "notes": ["The calculation keeps the crystal's symmetry, so it could miss a gap that needs orbitals or charges to order, or atoms to pair.", "Spin–orbit coupling, which is left out, can open a gap in a partly filled 4d or 5d shell.", "An atomic sphere holds only a third to three quarters of a 4d or 5d ion's spin.", "The remaining notes are on the crystal's structure and ground state.", "r²SCAN leaves the 4f electron of trivalent Ce at the Fermi level, which can make an insulator a metal. A partly filled 4f shell has several states in r²SCAN, and a calculation can end in one that is up to 0.1 eV per atom above the lowest."], "caution": "Some of these results are doubtful; see the notes after them.", "structure": {"cell": {"a": 8.633, "b": 4.017, "c": 9.03, "beta": 104.96}, "sites": [["K", "2e", 0.1897, 0.25, 0.2291], ["Ce", "2e", 0.6759, 0.25, 0.1632], ["Rh", "2e", 0.0856, 0.25, 0.5848], ["S", "2e", 0.1181, 0.25, 0.8574], ["S", "2e", 0.5515, 0.25, 0.8436], ["S", "2e", 0.8072, 0.25, 0.4759]], "relaxed_in": "r²SCAN+rVV10", "starting_structure": "a calculated one from the Alexandria database"}, "values": {"band_gap_eV": 0.0, "sizes_of_the_largest_moments_within_atomic_spheres_μB": {"Ce": 0.73, "Rh": 0.54, "S": 0.11}}, "ground_state": {"method": "r²SCAN+rVV10", "program": "dft", "energy_above_hull_meV_per_atom": 160, "band_gap_eV": 0.0, "magnetic_order": "antiferromagnetic"}, "notes_on_the_results": {"notes": ["HSE06's state is the lower of two that were found with the d or f orbitals filled differently, by 2 meV per atom.", "HSE06's run for the gap ends with other moments than the ground state's: the moment on one Rh goes from 0.13 to 0.54 μB.", "The remaining notes are on the crystal's structure and ground state.", "Only some starts reach its moments, and DFT often gives such a metal moments that the real one lacks, so this one's may not be real."]}, "run_times": {"this_property": ["HSE06 single point with band energies, 2 runs (24 atoms, 30 k-points, bands at 9 k-points, spin-polarised): 53 min to 2.8 h each on 32 vCPUs (Intel Xeon).", "PBEsol+U single point, 8 runs (24 atoms, 6 k-points, spin-polarised): 87 s to 13 min each on 4 vCPUs (Intel Xeon), summing to 35 min.", "PBEsol+U single point, 2 runs (24 atoms, 6 k-points, spin-polarised): 6.2 to 6.8 min each on 16 vCPUs (Intel Xeon).", "PBEsol+U search for the lowest filling of the orbitals (24 atoms, 6 k-points, spin-polarised, light settings): 2.1 min on 4 vCPUs (Intel Xeon).", "Together these used 125 vCPU-hours."]}}